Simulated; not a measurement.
{"formula": "Ba3HfF10", "space_group": "Cmcm", "property": "point defect", "of": {"defect": "interstitial F"}, "method": {"name": "r²SCAN supercell at one k-point, searched from several starting structures in PBEsol, relaxed in VASP, given its energies by single points in our DFT code, corrected for its size, and set against HSE06's band edges", "program": "VASP 6.6.1 for the supercells' structures, with our DFT code for their energies, our DFT code for the band edges and the permittivity, and pydefect 0.10.1 for the correction", "known_error": "This sort of defect wasn't checked systematically, but donors' levels deeper than 0.1 eV were 0.4 eV from measured ones on average, and anion vacancies' 0.6 eV; formation energies were 0.5 eV off for Schottky and Frenkel pairs, nearly all in halides, and a like calculation of neutral oxygen vacancies was 0.8 eV off. All those tests but the oxygen vacancies' had VASP's energies for the supercells, and not our DFT code's. The cells weren't relaxed again in our DFT code, which would usually change the energies only slightly. A capture's relaxation and emission peak are more sensitive to that."}, "notes": ["Charges from +3 to −1 were calculated, in a supercell of 56 atoms whose images lie 10.6 Å apart. There, at one mean-value k-point, away from Γ, VASP relaxed 19 defect structures with PBEsol, and then, with r²SCAN, the best at each charge that the defect held. A relaxation stops, often at its first step in the second functional, once it is predicted to gain under 4 meV more in the first or 8 meV in the second, and that gain is counted. One that runs out of steps may have up to 50 meV left. The size correction (after Kumagai and Oba) uses a static permittivity of 8.1 to 13.9 by axis.", "The remaining notes are on the crystal's structure and ground state.", "The gap of a halide in r²SCAN is typically 25 to 35% too narrow, by our tests."], "caution": "Some of these results are doubtful; see the notes after them.", "values": {"host_band_gap_eV": 8.95, "stable_charges": [1, 0, -1], "transition_levels": [{"charges": "+1/0", "above_valence_band_eV": 1.08, "below_conduction_band_eV": 7.87}, {"charges": "0/-1", "above_valence_band_eV": 1.6, "below_conduction_band_eV": 7.35}], "formation_energy_with_fermi_level_at_valence_band_top_eV": {"+1": 0.55, "0": 1.64, "-1": 3.24}, "formation_energy_with_fermi_level_in_mid_gap_eV": -1.24, "growth_for_these_energies": {"favours_the_defect": "most", "chemical_potentials_from_elements_at_0_K_eV": {"F": -1.09}, "in_equilibrium_with": ["F₂ gas at 1000 K and 1 bar"]}, "opposite_growth": {"chemical_potentials_from_elements_at_0_K_eV": {"F": -5.36}, "in_equilibrium_with": ["elemental Hf", "solid BaF₂ from the Materials Project", "solid Ba₂HfF₈ (structure by analogy)"], "adds_to_formation_energy_eV": 4.27}, "unpaired_electrons": {"+1": 0, "0": 1, "-1": 0}, "capture_of_a_carrier": {"charge_before": 0, "captures": "electron", "zero_phonon_line_eV": 7.35, "relaxation_energy_eV": 1.38, "mean_phonon_energy_meV": 33, "huang_rhys_factor": 41.6, "classical_barrier_to_nonradiative_capture_eV": 6.46, "emission_peak_if_radiative_eV": 5.97, "emission_width_at_300_K_eV": 0.67}}, "structure": {"cell": {"a": 10.964, "b": 13.302, "c": 6.084}, "sites": [["Ba", "4c", 0, 0.1117, 0.25], ["Ba", "8g", 0.2133, 0.3884, 0.25], ["Hf", "4c", 0, 0.68, 0.25], ["F", "8e", 0.1387, 0, 0], ["F", "8f", 0, 0.3976, 0.0394], ["F", "8g", 0.1621, 0.5961, 0.25], ["F", "16h", 0.1165, 0.2315, 0.5412]], "relaxed_in": "r²SCAN", "starting_structure": "a guess, made by putting other elements into another crystal's structure, and relaxing or resizing it with learned potentials"}, "ground_state": {"method": "r²SCAN", "program": "our DFT code", "energy_above_hull_meV_per_atom": 4, "magnetic_order": "none"}, "notes_on_the_results": {"notes": ["Aligned by the mean electrostatic potential, HSE06's valence-band top lies 1.06 eV below r²SCAN's, and its conduction-band bottom 0.57 eV above r²SCAN's, whose gap is 7.33 eV with the supercell's settings. These values leave out spin–orbit coupling, which hardly changes the ground state's gap. Unless it is said below, a deep level stays put while those edges move, so its depth changes by that edge's shift.", "The formation energies and levels are from single points in our DFT code with r²SCAN, at the same k-point, on the structures that VASP relaxed: the perfect cell's and the defect's at charges of +3, +1, 0 and −1. The elements' energies are our DFT code's too, as the chemical potentials are. The structures, the spins, the orbitals that decide which states count and the relaxation that follows a capture are VASP's. So are r²SCAN's own gap and band edges above, and the energy by which the perfect crystal traps a carrier, which therefore compares only roughly with the energies here.", "At a charge of −1, it has 8 F at 2.63 to 2.73 Å, 5 Ba at 2.73 to 3.09 Å and 1 Hf at 2.83 Å. At a charge of 0, with one unpaired electron and 54% of the atoms' spin on one F, it has 8 F at 2.59 to 2.62 Å, 3 Ba at 2.83 to 3.02 Å and 1 Hf at 2.92 Å. At a charge of +1, it has 2 F at 1.60 to 1.83 Å, and one F atom has moved 0.9 Å off its site.", "These energies put the crystal 4 meV per atom above its competing phases of other formulas, which is within the functional's error, so it is taken as level with them, which narrows the chemical potentials' range or fixes them. From its element at 0 K, whatever else that would form, it costs 1.09 eV less.", "At a charge of 0 the defect can capture an electron from the conduction-band bottom, which frees 7.35 eV. The atoms then move, by 3.4 amu^½ Å in mass-weighted distance, and give 1.38 eV to phonons, so the emission peaks at 5.97 eV. Of that relaxation, 0.70 eV is the correction for the cell's size, mostly for the ions' polarisation beyond it. The motion and its forces are only those within the cell. By the forces that set off that motion, the phonons' mean energy is 33 meV, and so the Huang–Rhys factor is 42. That makes the band 0.50 eV wide at half its height in the cold, and 0.67 eV at 300 K. The two states' parabolas cross 6.5 eV up, which is the classical barrier to capture without light. Any error in HSE06's gap passes into these energies. Stiff modes rule the phonons' mean energy, so the Huang–Rhys factor is a lower bound. The electron is taken from its band's edge, though by this method it first traps itself in this crystal, by 1.39 eV, which would lower the zero-phonon line by as much. In our tests in GaN, this method's emission peaks were 0.15 to 0.9 eV too low.", "These numbers aren't settled, and are only for information. With the Fermi level at the valence-band top, the formation energy came out at 5.17 eV at a charge of +3.", "F₂ is taken as no richer than at 1000 K and 1 bar, and all else is at 0 K. With the Fermi level less than 5.71 eV below the conduction-band bottom its energy is below zero, so it would form until it had pushed the Fermi level back.", "By this method, the last hole at a charge of +1 is bound hardly more deeply, if at all, than one that traps itself in the perfect crystal, which gains 1.91 eV with its self-interaction avoided. So it may belong or pass to the host, and that charge may not be stable. Each charge's spin was chosen at a k-point that splits degenerate levels, and in PBEsol unless another came close there, so a higher one may be the true one. Only its likeliest places were calculated, so a lower one may have been missed. Only the nearest neighbours are listed, so longer bonds may be left out. HSE06 often makes so wide a gap too narrow, by a few tenths of an eV or, in the widest, by over 2 eV, so levels may lie further from one edge or both than is given, and one just inside the true gap may be missed. The edges' error also passes into the formation energies of charged states, and of those with a shallow or localised carrier."]}, "run_times": {"this_property": ["Our DFT code, r²SCAN single point (28 atoms, 24 k-points): 13 s on 4 vCPUs (AMD EPYC).", "Our DFT code, HSE06 single point with band energies (28 atoms, 3×3×3 k-mesh, bands at 1 k-point): 2.8 min on 16 vCPUs (AMD EPYC).", "Our DFT code, r²SCAN single point with band energies (28 atoms, 54 k-points, bands at 4 k-points): 26 s on 4 vCPUs (AMD EPYC).", "Our DFT code, r²SCAN DFPT Γ-point phonons, permittivity and Born charges with their ground state (28 atoms, 24 k-points, further k-points of its own for the field's response): 64 s on 16 vCPUs (AMD EPYC).", "pydefect, finite-size charge corrections, 22 runs: 2 to 4 s each on 4 vCPUs (AMD EPYC), summing to 54 s.", "Our DFT code, r²SCAN single point, 5 runs (1 k-point): from 15 s (56 atoms) to 38 s (57 atoms, spin-polarised) on 4 vCPUs (Intel Xeon), summing to 1.8 min.", "Its runs, timed or not, include those on the perfect crystal, and any on an element, but not those behind its hull of competing phases."]}}